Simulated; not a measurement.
{"property": "core-level binding energies and their shifts (XPS)", "surface": "hydroxylated α-Al₂O₃(0001), with 15.3 bridging OH per nm²", "species": "What this step leaves on the surface.", "step": "Later ligand exchange, on hydroxylated α-Al₂O₃(0001), with 15.3 bridging OH per nm²: first Si₂Cl₆ binds at O–H and loses Cl as HCl; and in this step the grafted group loses Cl as HCl to another O–H", "equation": "O–H* + O–Si(SiCl₃)Cl₂* → (O)₂Si(SiCl₃)Cl* + HCl", "notation": "A star marks what is bound to the surface. The atoms before a grafted atom count the surface's hydrogens that its ligands have taken, and it may be bonded to more. SiCl₃ is trichlorosilyl.", "molecules": ["Si₂Cl₆, hexachlorodisilane (HCDS)", "HCl, hydrogen chloride"], "structure_from": "r²SCAN+rVV10 in our DFT code relaxed it, after a search with a learned potential. In that functional the step's energy is +0.68 eV, where a negative one is downhill. That doesn't show that the step occurs, and the product may have lower forms.", "series": ["Core levels after a step on several surfaces: first Si₂Cl₆ binds at X–H and loses Cl as HCl; and in this step the grafted group loses Cl as HCl to another X–H, changing the surface", "Core levels after a step on hydroxylated α-Al₂O₃(0001), with 15.3 bridging OH per nm²: first a precursor of Si binds at O–H and loses Cl as HCl; and in this step the grafted group loses Cl as HCl to another O–H, changing the rest of the precursor", "Core levels after a step on hydroxylated α-Al₂O₃(0001), with 15.3 bridging OH per nm²: Si₂Cl₆ loses one Cl after another, the first as it arrives from the gas, changing the number of ligands already lost"], "slab": "The slab was cut from the bulk crystal, with 4 Al–O₃–Al layers, of which the lowest is held. Each outer Al was replaced by three H. Its back is bare and relaxed. Here its cell has 49 Al, 84 O, 19 H, 2 Si and 4 Cl in all, on 1.37 nm², which makes 0.73 of the added species per nm².", "definition": "A binding energy is the energy that takes one electron out of that atom's core shell, with the other electrons relaxed and the nuclei held, as in the main line of an X-ray photoelectron spectrum (XPS). It counts from the clean face's vacuum level, with the substrate's own lines held where they are on the clean face, as spectra are aligned in practice. A measured spectrum counts from the sample's Fermi level, and so lies several eV lower, so it's the distances between the lines here, the substrate's included, that compare with one. A shift is this line less the other, so that a positive one is a higher binding energy. Its initial-state part is the change in the depth of the shell's Kohn–Sham level without a hole, and its final-state part is the rest, which is negative where the hole is better screened. Satellites, multiplets and vibrations are left out.", "method": "Plane-wave PAW DFT in VASP 6.6.1, in r²SCAN, HSE06 and PBEsol, all on that one structure, with a cutoff of 450 eV, real-space projectors, Gaussian smearing of 0.05 eV, the Γ point, and the Coulomb kernel cut off across the vacuum. The PAW files are Al_GW, O, H, Si_GW and Cl_GW. Each energy is the difference of two self-consistent total energies, with and without the hole (ΔSCF). The hole is spherical and has no spin, and the rest of the core is frozen. The runs have no spin. The electron leaves the slab. Our own classical correction turns the thin slab, with a hole in every cell, into a thick solid with one hole. It treats the hole as a charge in a layered dielectric (after Komsa and Pasquarello, Phys. Rev. Lett. 110, 095505, 2013), whose permittivity is the slab's own answer to a field in r²SCAN. With a hole the bands' fillings are held, with few or no empty bands, so VASP's warnings of too few bands and of their order are expected. The energy is minimised until a step gains under 3 meV, or for at most 16 steps (twice, if those still gain over 30), in PBEsol from the ground state's orbitals, and then in each other functional from the last one's. That aims at the state which grows out of the ground state, though where the hole pulls an empty level down, electrons can drift into it. Charges are Bader's, from critic2, and count the hole's own. They're only a rough guide to a shift, since a hole makes its atom's basin swell, and the border between two atoms of one element moves easily. So a species' gain of Bader electrons overstates what the hole draws from the slab, most of all where its atom is bonded to the surface. A bond here is a distance within about 0.4 Å of the sum of two covalent radii. For H that is 0.3 Å, so a line's fragment may be named without an H that bridges to the surface.", "scale": "The calculation gives only differences, so each functional is made to match one measured line of each element, which no shift depends on: Si 2p3/2 at 107.1 eV in SiH4 gas (our estimate from the 107.3 eV that Ozaki et al., 2016 give for Si 2p, which we take for the doublet's centre); Cl 2p3/2 at 207.39 eV in HCl gas (as given by Beach, 1985); O 1s at 539.9 eV in H2O gas (as given by Ozaki et al., 2016); Al 2p3/2 at 72.7 eV from the Fermi level in aluminium (as given by Preobrajenski et al., 2021), with HSE06 made to match r²SCAN on AlCl3 gas instead. ", "known_errors": "Our lab check was on OH, water and small molecules on oxides, half of them on TiO₂. r²SCAN missed 14 measured shifts between two lines of one element in one sample by 0.30 eV on average, or 11% of their mean size (HSE06 by 0.31 eV and PBEsol by 0.29 eV), and by 1.1 at most, and had the right sign in 14 of the 14 of 0.2 eV or more. It missed 4 distances between lines of unlike elements by 0.34 eV on average, or 0.16% (HSE06 by 0.26 eV and PBEsol by 0.53 eV), and by 0.5 at most. That met our own marks. It had no case like this one, with such a species on this sort of substrate, so these values' errors may be larger. The scale of Al is set in a metallic crystal, and carries over to other materials less well. On such scales r²SCAN's binding energies of gases were off from measurements by -0.1 to +0.1 eV for Sn, -1.2 to -0.3 eV for Ti, -1.1 to -0.3 eV for Cr, +0.3 to +0.4 eV for Fe and +0.2 to +0.9 eV for Co (at most 0.3%), and no other element was tested. A distance between such a line and another element's has that error too, and shifts between like compounds should be surer. On the molecules by which we chose the PAW files, r²SCAN's shifts differed on average from those of all-electron PySCF, whose whole core relaxes, by 0.18 eV for Si (7%; 6 molecules; 0.11 eV in the final-state part alone), 0.09 eV for Cl (3%; 7 molecules; 0.03 eV in the final-state part alone), 0.03 eV for O (2%; 8 molecules; 0.05 eV in the final-state part alone) and 0.15 eV for Al (6%; 6 molecules; 0.09 eV in the final-state part alone). In tests on a few insulators and semiconductors, a line moved by 0.03 eV on average and 0.16 at most with the holes twice as far apart, at the same coverage (21 holes, in PBEsol); by 0.03 eV on average and 0.10 at most with a thicker slab (9 holes, in PBEsol); by 0.01 eV on average and 0.08 at most with a finer k-mesh (15 holes, in PBEsol); by 0.03 eV on average and 0.13 at most with a cutoff of 600 eV and exact projectors (9 holes, in r²SCAN). Between our thin slabs of one compound, the distance of the substrate's own lines from each other varies by up to about 0.4 eV (0.7 in SrTiO₃). No shift of a surface species from a free molecule was checked against measurements, and such a one also has the error of the face's vacuum level. The lines are for this coverage, and include the field of the species in the other cells. In three PBEsol tests outside metals, a quarter of the coverage moved a line by 0.14 to 0.37 eV, or 14 to 27% of the species' change to the vacuum level. A line also depends on its structure: bonds 0.02 Å shorter moved one molecule's Hf 4f by 0.22 eV.", "doubts_on_the_structure": ["Each line's atom is described by its bonds in the structure that was used."], "substrate": {"about": "Its own lines are of a hole on one atom near the clean slab's middle, which is only 4 Å under its outermost atoms, moved by their initial-state shifts to the mean of that element's atoms there.", "binding_energy_eV": {"Al 2p3/2": {"r²SCAN": 77.52, "HSE06": 77.42, "PBEsol": 77.28}, "O 1s": {"r²SCAN": 534.24, "HSE06": 534.16, "PBEsol": 534.34}}, "standard_deviation_of_those_atoms'_levels_in_r²SCAN_eV": {"Al": 0.13, "O": 0.04}, "electronic_permittivity_in_the_slab's_middle_in_r²SCAN": 3.1, "change_of_the_vacuum_level_from_the_clean_face's_in_r²SCAN_eV": 1.04}, "lines": [{"line": "Si 2p3/2", "atom": "Si1", "which_is": "Si in Cl4Si2, bonded to Cl and Si, and to 2 O of the surface", "atoms_like_it_with_itself": 1, "bond_lengths_ang": {"Cl": [2.09], "Si": [2.37], "surface O": [1.61, 1.63]}, "height_over_the_clean_face's_outermost_heavy_atom_ang": 1.2, "binding_energy_eV": {"r²SCAN": 106.14, "HSE06": 106.22, "PBEsol": 106.01}, "shifts": [{"from": "free Si2Cl6's Si bonded to 3 Cl and Si", "eV": {"r²SCAN": -3.04, "HSE06": -3.08, "PBEsol": -3.05}, "initial-state_part_in_r²SCAN_eV": -2.35, "final-state_part_in_r²SCAN_eV": -0.69}], "in_r²SCAN": {"bader_charge_without_and_with_the_hole_e": [2.67, 1.98], "species'_gain_of_bader_electrons_with_the_hole": 0.45, "correction_for_the_hole's_images_already_included_eV": 2.43}}, {"line": "Cl 2p3/2", "atom": "Cl2", "which_is": "Cl in Cl4Si2, bonded to Si", "atoms_like_it_with_itself": 1, "bond_lengths_ang": {"Si": [2.09]}, "height_over_the_clean_face's_outermost_heavy_atom_ang": 2.5, "binding_energy_eV": {"r²SCAN": 203.57, "HSE06": 203.55, "PBEsol": 203.55}, "shifts": [{"from": "free Si2Cl6's Cl bonded to Si", "eV": {"r²SCAN": -2.89, "HSE06": -2.91, "PBEsol": -2.87}, "initial-state_part_in_r²SCAN_eV": -1.99, "final-state_part_in_r²SCAN_eV": -0.9}], "in_r²SCAN": {"bader_charge_without_and_with_the_hole_e": [-0.77, -0.01], "species'_gain_of_bader_electrons_with_the_hole": 0.16, "correction_for_the_hole's_images_already_included_eV": 2.52}}, {"line": "Cl 2p3/2", "atom": "Cl3", "which_is": "Cl in Cl4Si2, bonded to Si", "atoms_like_it_with_itself": 3, "bond_lengths_ang": {"Si": [2.07]}, "hydrogen_bonds": ["accepted from O, 2.45 Å from the H"], "height_over_the_clean_face's_outermost_heavy_atom_ang": 2.9, "binding_energy_eV": {"r²SCAN": 204.39, "HSE06": 204.37, "PBEsol": 204.34}, "shifts": [{"from": "free Si2Cl6's Cl bonded to Si", "eV": {"r²SCAN": -2.07, "HSE06": -2.09, "PBEsol": -2.08}, "initial-state_part_in_r²SCAN_eV": -1.22, "final-state_part_in_r²SCAN_eV": -0.85}], "in_r²SCAN": {"bader_charge_without_and_with_the_hole_e": [-0.74, 0.0], "species'_gain_of_bader_electrons_with_the_hole": 0.12, "range_of_the_like_atoms'_initial-state_shifts_from_this_one_eV": [-0.35, 0.05], "correction_for_the_hole's_images_already_included_eV": 2.6}}, {"line": "Si 2p3/2", "atom": "Si4", "which_is": "Si in Cl4Si2, bonded to 3 Cl and Si", "atoms_like_it_with_itself": 1, "bond_lengths_ang": {"Cl": [2.05, 2.07, 2.08], "Si": [2.37]}, "height_over_the_clean_face's_outermost_heavy_atom_ang": 2.9, "binding_energy_eV": {"r²SCAN": 107.04, "HSE06": 107.16, "PBEsol": 106.9}, "shifts": [{"from": "free Si2Cl6's Si bonded to 3 Cl and Si", "eV": {"r²SCAN": -2.14, "HSE06": -2.13, "PBEsol": -2.15}, "initial-state_part_in_r²SCAN_eV": -1.33, "final-state_part_in_r²SCAN_eV": -0.81}], "in_r²SCAN": {"bader_charge_without_and_with_the_hole_e": [1.86, 1.33], "species'_gain_of_bader_electrons_with_the_hole": 0.18, "correction_for_the_hole's_images_already_included_eV": 2.58}}, {"line": "O 1s", "atom": "O5", "which_is": "surface O bonded to 2 Al, and to Si of the species", "atoms_like_it_with_itself": 2, "bond_lengths_ang": {"Al": [1.82, 2.06], "species Si": [1.61]}, "height_over_the_clean_face's_outermost_heavy_atom_ang": 0.1, "binding_energy_eV": {"r²SCAN": 535.06, "HSE06": 534.98, "PBEsol": 535.12}, "shifts": [{"from": "the substrate's own line", "eV": {"r²SCAN": 0.82, "HSE06": 0.83, "PBEsol": 0.78}, "initial-state_part_in_r²SCAN_eV": 0.65, "final-state_part_in_r²SCAN_eV": 0.17}], "in_r²SCAN": {"bader_charge_without_and_with_the_hole_e": [-1.63, -0.94], "range_of_the_like_atoms'_initial-state_shifts_from_this_one_eV": [0.0, 0.13], "correction_for_the_hole's_images_already_included_eV": 2.32}}], "agreement_of_the_functionals": {"shifts_whose_sign_they_agree_on": 5, "shifts_whose_sign_they_disagree_on": 0, "their_mean_span": "0.03 eV, or 2% of the shifts' mean size"}, "clean_face's_top_atoms'_binding_energies_in_r²SCAN_eV": ["O bonded to H and 2 Al, 0.0 Å deep: 535.89", "O bonded to 4 Al, 2.2 Å deep: 534.48"], "structure": {"about": "In Å, with z along the outward normal. The atoms with lines are numbered, and the rest of the species and the slab's nearest atoms follow.", "cell_ang": [[12.576, 0.0, 0.0], [-6.288, 10.891, 0.0], [0.0, 0.0, 22.0]], "atoms": ["Si1 0.00 0.00 0.00", "Cl2 -1.33 0.88 1.35", "Cl3 3.20 0.50 1.69", "Si4 1.52 -0.72 1.68", "O5 0.40 1.11 -1.10", "Cl 0.76 -0.60 3.57", "Cl 2.26 -2.66 1.62", "O -0.63 -1.12 -1.00", "Al 1.44 2.26 -2.05", "Al 0.59 -0.34 -2.55", "H -1.93 1.44 -1.25", "H 1.45 -3.71 -0.37", "H 3.18 1.85 -0.35", "O 1.94 -0.88 -1.24", "H 4.01 -2.69 -0.34", "O 1.74 0.81 -3.36", "H 2.69 -0.25 -1.23", "O 3.00 1.78 -1.29", "O 1.03 3.79 -1.18", "O 0.07 2.71 -3.33", "O -1.00 0.10 -3.34", "O -2.59 0.73 -1.28", "O -1.52 3.32 -1.26", "H 5.07 -0.66 -0.36", "H -1.34 3.47 -0.33", "Al -2.14 -0.82 -2.07", "O 1.16 -3.51 -1.26", "O 3.87 -2.88 -1.27", "H -3.86 2.42 -0.38", "O 4.78 -0.42 -1.24", "Al -0.34 4.32 -2.42"]}, "run_times": ["the ground state of a slab in VASP, in PBEsol and then r²SCAN and then HSE06, with its answer to a field (158 atoms): 1,683 s on 16 vCPUs (AMD EPYC).", "a core hole of a slab in VASP, in PBEsol and then r²SCAN and then HSE06, 5 runs (158 atoms): 967 to 1,147 s each on 16 vCPUs (AMD EPYC, Intel Xeon)."]}